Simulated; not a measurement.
{"formula": "CuF", "space_group": "F-43m", "property": "relaxed structure and ground state", "method": {"name": "optB86b-vdW", "program": "VASP 6.6.1", "in_general": "The crystal is relaxed with density functional theory in VASP, a plane-wave PAW code, using optB86b-vdW, a nonlocal van der Waals functional, with spin. DFT starts from a learned potential's guess (PET-MAD or PET-OMat) where that lies near the starting structure, and from the starting structure too where the guess goes far. A few collinear magnetic orders are tried wherever a moment survives, and the relaxation keeps the starting symmetry unless such an order lowers it. All this is at 0 K, for perfectly ordered crystals, without zero-point energy, spin–orbit coupling or a Hubbard U. VASP gives the energies, forces and stresses, and our own optimiser moves the atoms and the cell, with the stress corrected for the finite cutoff.", "caveats": ["This zinc-blende CuF rests on an early report, and its existence is doubted."]}, "values": {"volume_Å3_per_atom": 14.0, "density_g_per_cm3": 4.89, "formation_energy_eV_per_atom": -0.83, "band_gap_eV": 0.0, "magnetic_order": "none"}, "structure": {"cell": {"a": 4.821}, "sites": [["Cu", "4a", 0, 0, 0], ["F", "4c", 0.25, 0.25, 0.25]], "relaxed_in": "optB86b-vdW", "starting_structure": "a calculated one from the Materials Project", "before_relaxation": {"space_group": "F-43m", "cell": {"a": 4.847}, "sites": [["Cu", "4a", 0, 0, 0], ["F", "4c", 0.25, 0.25, 0.25]]}}, "notes_on_the_results": {"notes": ["Relaxed CuF: space group F-43m, 2 atoms in the primitive cell, 14.00 Å³ per atom, 4.89 g/cm³", "Neighbours: Cu has 4 F at 2.09 Å [CuF₄ tetrahedron]. F has 4 Cu at 2.09 Å. The shortest Cu–Cu distance is 3.41 Å.", "Formation energy: −0.830 eV per atom, from fcc Cu (space group Fm-3m) and F₂ molecules.", "Magnetism: no moments. Weak ones appear on a coarse mesh of k-points, but not on the finest.", "Band gap (optB86b-vdW): none, so it is a metal. The density of states at the Fermi level, averaged over about 0.1 eV, is 0.78 per eV per atom."]}, "run_times": {"this_calculation": ["The learned potential PET-MAD, first guess at the structure, which DFT may not use (2 atoms): 13 s on 4 vCPUs (Intel Xeon).", "VASP, optB86b-vdW single point, 6 runs (light settings): from 8 s (2 atoms, 8×8×8 k-mesh) to 44 s (4 atoms, 256 k-points, spin-polarised) on 16 vCPUs, summing to 2.0 min.", "The learned potential PET-OMat, finite-difference Hessian to precondition DFT's relaxation, 3 runs (2 atoms): 10 s each on 4 vCPUs (Intel Xeon), summing to 30 s.", "VASP, optB86b-vdW relaxation, 3 runs (2 atoms, spin-polarised): from 44 s (12×12×12 k-mesh, 2 steps) to 80 s (16×16×16 k-mesh, 3 steps) on 16 vCPUs (AMD EPYC), summing to 2.9 min.", "VASP, optB86b-vdW single point with band energies (2 atoms, 12×12×12 k-mesh, bands at 145 k-points): 17 s on 16 vCPUs (AMD EPYC).", "Together these used 85 vCPU-minutes."]}}